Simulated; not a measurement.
{"formula": "Eu2O2(SO4)", "space_group": "C2/c", "property": "relaxed structure and ground state", "method": {"name": "PBEsol", "program": "dft", "in_general": "The crystal is relaxed with density functional theory in a plane-wave PAW code, using PBEsol, a GGA functional, with spin. DFT starts from a learned potential's guess (PET-MAD or PET-OMat) where that lies near the starting structure, and from the starting structure too where the guess goes far. A few collinear magnetic orders are tried wherever a moment survives, and the relaxation keeps the starting symmetry unless such an order lowers it. All this is at 0 K, for perfectly ordered crystals, without zero-point energy, spin–orbit coupling, a Hubbard U or long-range dispersion forces.", "caveats": ["PBEsol puts Eu's filled 4f levels too high, which narrows the gap of a compound of divalent Eu or closes it, and its volume can be 10% too small.", "The ground state's runs didn't search the filling of the open d or f shell, so a state of lower energy, perhaps with a gap, may have been missed."]}, "notes": ["PBEsol puts Eu's filled 4f levels too high, which narrows the gap of a compound of divalent Eu or closes it, and its volume can be 10% too small."], "caution": "Some of these results are doubtful; see the notes after them.", "structure": {"cell": {"a": 13.559, "b": 4.195, "c": 8.131, "beta": 107.83}, "sites": [["Eu", "8f", 0.1703, 0.0091, 0.0846], ["S", "4e", 0, 0.4447, 0.25], ["O", "8f", 0.0009, 0.235, 0.399], ["O", "8f", 0.0948, 0.3567, 0.7969], ["O", "8f", 0.2449, 0.4815, 0.6225]], "relaxed_in": "PBEsol", "starting_structure": "a measured one from the Crystallography Open Database", "before_relaxation": {"space_group": "C2/c", "cell": {"a": 13.67, "b": 4.193, "c": 8.139, "beta": 107.46}, "sites": [["Eu", "8f", 0.1698, 0.0046, 0.0847], ["S", "4e", 0, 0.4598, 0.25], ["O", "8f", 0.0003, 0.2309, 0.3951], ["O", "8f", 0.0925, 0.3553, 0.7958], ["O", "8f", 0.2461, 0.4889, 0.6237]]}}, "values": {"volume_Å3_per_atom": 12.23, "density_g_per_cm3": 6.52, "formation_energy_eV_per_atom": -2.472, "band_gap_eV": 0.0, "magnetic_order": "ferromagnetic", "net_spin_moment_μB_per_formula_unit": 12.0, "largest_atomic_spin_moment_μB": 5.99}, "measured": ["Measured at an unlisted temperature: a = 13.670 Å, b = 4.193 Å, c = 8.139 Å and β = 107.46° (Zeitschrift für anorganische und allgemeine Chemie 628, 2171, 2002; COD 1531329). The relaxed volume is 1.1% smaller. In the measured cell, the relaxed fractional coordinates put every atom within 0.07 Å of its measured place."], "notes_on_the_results": {"notes": ["Relaxed Eu₂O₂(SO₄): space group C2/c, 18 atoms in the primitive cell, 12.23 Å³ per atom, 6.52 g/cm³", "Neighbours: Eu has 8 O at 2.27 to 2.73 Å [1 more O at 3.08 Å]. S has 4 O (2 at 1.48 and 2 at 1.49 Å). O1 has 1 S at 1.49 Å and 2 Eu at 2.55 Å. O2 has 1 S at 1.48 Å and 2 Eu at 2.68 and 2.73 Å. O3 has 4 Eu (1 at 2.27, 2 at 2.31 and 1 at 2.34 Å). The shortest Eu–Eu distance is 3.53 Å.", "Formation energy: −2.472 eV per atom, from bcc Eu (space group Im-3m, antiferromagnetic in PBEsol), orthorhombic S₈ (space group Fddd) and O₂ molecules.", "A moment of about 6 μB marks Eu as trivalent, or nearly so. The real trivalent ion has no moment in its ground state, since its orbital moment, which is left out here, cancels its spin. Functionals also tend to put its one empty majority-spin 4f level too low, which can make a gap far too narrow.", "Magnetism: undecided, since the lowest states are too close to rank with confidence. One has opposed spins and no net moment, and the results here are for another, which is ferromagnetic, with a net moment of 12.00 μB per formula unit (μ₀M = 1.270 T). The moments within atomic spheres, whose radii are about 0.4 of each atom's shortest bond and so grow with it, are Eu 5.99, O3 −0.22 μB.", "This is the lowest state found from 11 collinear starts. On the structure relaxed from parallel spins, rougher runs with fewer k-points give the states these energies in meV per Eu, by the share of Eu–Eu pairs that are opposed: parallel, 0; none at 3.53 Å, none at 3.57 Å and all at 4.40 Å, +1.7; half at 3.53 Å, half at 3.57 Å and half at 4.40 Å, +80; all at 3.53 Å, none at 3.57 Å and all at 4.40 Å, +95. With the full k-points, and relaxed only where that promised a gain, the best other state lies 1.6 meV per Eu higher. The list leaves out further states, from +95 up.", "Band gap (PBEsol): none, as the valence and conduction bands overlap, by at least 0.12 eV. The density of states at the Fermi level, averaged over about 0.1 eV, is 1.04 per eV per atom. Its spin polarisation is 100%, in favour of the majority spin. It is a half-metal: the minority spin has a gap of 4.98 eV, with the Fermi level 1.20 eV above the gap's lower edge. But PBEsol puts europium's filled 4f states too high, which often closes a gap, and makes what is said of the two spins unreliable. The electrons here nearly fill whole bands, so the real crystal may well be a semiconductor."], "on_the_method": {"caveats": ["A moment of about 6 μB marks Eu as trivalent, or nearly so. The real trivalent ion has no moment in its ground state, since its orbital moment, which is left out here, cancels its spin. Functionals also tend to put its one empty majority-spin 4f level too low, which can make a gap far too narrow.", "The density of states at the Fermi level, averaged over about 0.1 eV, is 1.04 per eV per atom. Its spin polarisation is 100%, in favour of the majority spin. It is a half-metal: the minority spin has a gap of 4.98 eV, with the Fermi level 1.20 eV above the gap's lower edge. But PBEsol puts europium's filled 4f states too high, which often closes a gap, and makes what is said of the two spins unreliable."]}}, "run_times": {"this_calculation": ["PBEsol single point, 6 runs (18 atoms, spin-polarised): from 9 s (48 k-points) to 23 s (108 k-points, light settings) on 4 vCPUs (AMD EPYC), summing to 92 s.", "PBEsol single point, 11 runs (spin-polarised): from 8 s (18 atoms, 108 k-points, light settings) to 34 s (36 atoms, 216 k-points) on 16 vCPUs, summing to 3.2 min.", "PBEsol relaxation (18 atoms, 200 k-points, spin-polarised, 7 steps): 16 s on 16 vCPUs (AMD EPYC).", "PBEsol single point with band energies, 2 runs (18 atoms, 432 k-points, spin-polarised): 16 s (bands at 12 k-points) and 35 s (bands at 282 k-points) on 16 vCPUs (AMD EPYC).", "Together these used 75 vCPU-minutes."]}}